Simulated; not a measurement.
{"formula": "MgAs4", "space_group": "P4_12_12", "property": "point defect", "of": {"defect": "O on As's site", "site": ["As", "8b", 0.0205, 0.9007, 0.1251]}, "method": {"name": "DD-RSH-CAM supercell at one k-point, with the atoms held where r²SCAN left them after a search in PBEsol, and corrected for its size", "program": "VASP 6.6.1, with our DFT code for the band gap and the permittivities, and pydefect 0.10.1 for the correction", "known_error": "Seventeen donors' levels were 0.19 eV from measured ones on average, but the six deeper than 0.1 eV were 0.4 off and the worst 1.7."}, "notes": ["Only the nearest neighbours are listed, so longer bonds may be left out.", "The remaining notes are on the crystal's structure and ground state.", "The gap in r²SCAN is typically 20 to 30% too narrow, by our tests."], "structure": {"cell": {"a": 5.435, "c": 15.895}, "sites": [["Mg", "4a", 0.1974, 0.1974, 0], ["As", "8b", 0.0205, 0.9007, 0.1251], ["As", "8b", 0.0692, 0.676, 0.7975]], "relaxed_in": "r²SCAN", "starting_structure": "a measured one from the Crystallography Open Database"}, "values": {"host_band_gap_eV": 1.47, "stable_charges": [1, 0, -1], "transition_levels": [{"charges": "+1/0", "above_valence_band_eV": 0.41, "below_conduction_band_eV": 1.06}, {"charges": "0/-1", "above_valence_band_eV": 0.77, "below_conduction_band_eV": 0.7}]}, "ground_state": {"method": "r²SCAN", "program": "our DFT code", "energy_above_hull_meV_per_atom": 0, "magnetic_order": "none"}, "notes_on_the_results": {"notes": ["Charges from +1 to −1 were calculated, in a supercell of 80 atoms whose images lie 10.9 Å apart. There, at one mean-value k-point, away from Γ, VASP relaxed 13 defect structures with PBEsol, and then, with r²SCAN, the best at each charge that the defect held. A relaxation stops, often at its first step in the second functional, once it is predicted to gain under 4 meV more in the first or 8 meV in the second, and that gain is counted. One that runs out of steps may have up to 50 meV left. The size correction (after Kumagai and Oba) uses a static permittivity of 12.5 to 15.4 by axis. Of two sites it is on the one that is lowest at a charge of +1, by 1.17 eV in PBEsol. Its other charges were started only there, and on another site its levels may differ.", "VASP then ran DD-RSH-CAM on three of the defect's structures and on the perfect cell, with the atoms held. Those are the states that were stable in r²SCAN or might become so, and the hybrid hasn't tested any other charge. The valence-band top is the perfect cell's highest level, moved by r²SCAN's step from its k-point to the true top, and the gap of 1.5 eV is DD-RSH-CAM's by our DFT code. DD-RSH-CAM's share of exact exchange falls from 100% at short range to 9% at long range, which is the inverse of the crystal's electronic permittivity, and is half way between at 0.4 Å.", "As the Fermi level rises through the gap, the defect's charge goes from +1 to 0, then −1. (+1/0) lies 0.41 eV above the valence-band top and 1.06 eV below the conduction-band bottom. (0/−1) lies 0.77 eV above the valence-band top and 0.70 eV below the conduction-band bottom.", "Counting from the valence-band top, the study from r²SCAN's energies, in HSE06's gap of 1.5 eV, has (+1/0) at 0.25 eV; (0/−1) at 0.71 eV. That puts (+1/0) 1.22 eV and (0/−1) 0.76 eV below HSE06's conduction-band bottom.", "At a charge of +1, it has 1 As at 1.84 Å and 2 Mg at 2.08 Å, where As had 2 As at 2.43 Å and 2 Mg at 2.74 Å (of which 1 As is now 3.58 Å away), and lies 0.5 Å off the site, and one As atom has moved 0.8 Å away from the defect's site. At a charge of 0, with one unpaired electron and 59% of the atoms' spin on one As, it has 1 As at 1.84 Å and 2 Mg at 2.07 to 2.11 Å, where As had 2 As at 2.43 Å and 2 Mg at 2.74 Å (of which 1 As is now 3.18 Å away), and lies 0.6 Å off the site. At a charge of −1, it has 1 As at 1.85 Å and 2 Mg at 2.05 to 2.09 Å, where As had 2 As at 2.43 Å and 2 Mg at 2.74 Å (of which 1 As is now 3.08 Å away), and lies 0.8 Å off the site."]}, "run_times": {"this_property": ["Our DFT code, r²SCAN DFPT permittivity and Born charges with their ground state (20 atoms, 50 k-points, further k-points of its own for the field's response): 73 s on 16 vCPUs (AMD EPYC).", "Our DFT code, RPA@r²SCAN dielectric matrix at one q-point with its ground state (20 atoms, 2 k-points, 1,959 empty bands, 150 eV screening cutoff): 1.7 min on 16 vCPUs (Intel Xeon).", "Our DFT code, DD-RSH-CAM single point (20 atoms, 36 k-points): 3.8 min on 16 vCPUs (Intel Xeon).", "Our DFT code, DD-RSH-CAM's screened stand-in single point with band energies (20 atoms, 36 k-points, bands at 3 k-points): 10 min on 16 vCPUs (Intel Xeon).", "Our DFT code, r²SCAN single point (20 atoms, 18 k-points): 17 s on 4 vCPUs (Intel Xeon).", "Our DFT code, HSE06 single point with band energies (20 atoms, 36 k-points, bands at 3 k-points): 4.5 min on 16 vCPUs (Intel Xeon).", "Our DFT code, r²SCAN single point with band energies (20 atoms, 36 k-points, bands at 4 k-points): 36 s on 4 vCPUs (Intel Xeon).", "Our DFT code, r²SCAN DFPT Γ-point phonons, permittivity and Born charges with their ground state (20 atoms, 50 k-points, further k-points of its own for the field's response): 3.2 min on 16 vCPUs (AMD EPYC).", "pydefect, finite-size charge corrections, 13 runs: 2 to 3 s each on 4 vCPUs (AMD EPYC), summing to 28 s.", "Its runs, timed or not, include those on the perfect crystal, and the semilocal search for the defect's structures."]}}